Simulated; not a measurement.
{"formula": "NbSe2", "space_group": "P-6m2", "property": "optical response and colour of a metal", "method": {"name": "r²SCAN+rVV10", "program": "dft", "known_error": "In our tests on 21 metals, its reflectance near 633 nm missed the measured one by 4 percentage points in the median, but by 19 to 28 in copper, TiN and AuAl₂, and in an earlier test by 38 in VN."}, "notes": ["The spectrum is that of independent particles, without local fields or spin–orbit coupling. The free electrons' damping isn't calculated, but taken as 0.1 eV. The transitions between bands are smeared by 0.1 eV, and their lifetimes, which would smooth peaks and dips, are left out.", "A reflectance is a flat surface's at normal incidence, and the colour is that of its mirror reflection in daylight. They and ε are means over polarisations. The film is free-standing and has that mean ε, and the sunlight is AM1.5G. The sphere is far smaller than the wavelength, and a value for a range is a mean over photon energy. The dip is the lowest clear local minimum from 390 to 750 nm, and its place is only rough.", "These are the figures of the magnetic order that is given, and can change much with that order. The plasma energy and colour can be far off if the moments are false. Local fields would change ε most for light polarised perpendicular to its layers.", "The lowest plasmon is taken as the first energy at which ε₁ rises through zero with an ε₂ under 2, or under 5 if that zero is sharp. The strongest peak of energy loss can lie far higher. Over 8 eV ε₁ often grazes zero, so the plasmon can be many eV wide, and another zero could have counted. Its energy hasn't been tested against measurement.", "The remaining notes are on the crystal's structure and ground state.", "r²SCAN+rVV10 can give a metal moments that are too large, or that the real one lacks, and can choose the wrong order."], "caution": "The crystal's structure or ground state is in some doubt; see the notes after the results.", "structure": {"cell": {"a": 3.474, "c": 25.707}, "sites": [["Nb", "1a", 0, 0, 0], ["Nb", "1d", "1/3", "2/3", 0.5], ["Nb", "2g", 0, 0, 0.2487], ["Se", "2g", 0, 0, 0.4351], ["Se", "2h", "1/3", "2/3", 0.0648], ["Se", "2i", "2/3", "1/3", 0.184], ["Se", "2i", "2/3", "1/3", 0.3137]], "relaxed_in": "r²SCAN+rVV10", "starting_structure": "a measured one from the Crystallography Open Database"}, "values": {"unscreened_plasma_energy_of_free_electrons_eV": 1.42, "least_unscreened_plasma_energy_over_polarisations_eV": 0.92, "polarisation_of_plasmon_and_onset": "across c", "lowest_plasmon_eV": 20.8, "interband_onset_eV": null, "reflectance_percent": {"450 nm": 40, "550 nm": 35, "633 nm": 32, "650 nm": 32}, "permittivity_at_633_nm": {"ε1": 11, "ε2": 5.7}, "dip_in_reflectance": {"wavelength_nm": 690, "reflectance_percent": 32}, "interband_ε2": {"0.5 eV": 0.1, "0.75 eV": 0.27, "1 eV": 4.9, "1.25 eV": 4.2, "1.5 eV": 8.5, "2 eV": 5.6, "3 eV": 8.8, "5 eV": 13}, "colour_CIELAB": {"L*": 65, "a*": -2, "b*": -6, "C*": 6}, "sunlight_absorbed_by_an_opaque_piece_percent": 66, "daylight_through_a_10_nm_film_percent": 46, "width_of_hyperbolic_range_eV": 0.0, "absorption_of_a_small_sphere_in_water_um2_per_um3": {"400 to 700 nm": 7.3, "700 to 1350 nm": 3.1}, "mean_interband_ε2_from_800_to_2500_nm": 3.6}, "measured": ["Measured on NbSe2 (P63/mmc): plasma energy 2.71 eV (in the basal plane, conductivity sum rule to 8).", "Measured on NbSe2 (P63/mmc): plasma energy 1.21 eV (along c, conductivity sum rule to 8)."], "ground_state": {"method": "r²SCAN+rVV10", "program": "dft", "energy_above_hull_meV_per_atom": 0, "magnetic_order": "ferromagnetic", "kind_of_order_is_decided_in_this_method": false}, "notes_on_the_results": {"notes": ["The free electrons' plasma energy is 1.42 eV (1.6 across c and 0.9 along c). The plasmon is given for light polarised across c, where the crystal conducts best. That polarisation's ε₁ first rises through zero at 0.43 eV, but with an ε₂ of 3.2 that is too damped to count as a plasmon. With such a loss a zero counts only if its width is under a fifth of its energy, and this one's width is 0.09 eV, which depends on the assumed damping. The lowest zero that is sharp, or has little loss, is the plasmon at 20.80 eV. By axis, the lowest plasmons are: none under 8 eV (a zero at 0.43 eV is too damped) across c and 0.37 eV along c.", "Up to 8 eV, the mean ε₂ of the transitions between bands has local peaks of 8.4 at 1.6 eV, 12 at 2.8 eV and 15 at 4.2 eV. For light polarised across c, the ε₂ of the transitions between bands is already over 1 at 0.3 eV, the lowest energy that is looked at, so no onset is given. But it falls under 1 higher up. Counting only energies below 5 eV, it stays there longest from 0.33 eV, and that stretch ends at 1.03 eV. A clear window, in which it stays under 1 just above the plasmon, is looked for only where the plasmon lies under 5 eV.", "At 633 nm, by axis, ε is 12 + 7.9i across c and 8.7 + 1.4i along c. Depending on the polarisation, it reflects 36% across c and 25% along c, a contrast of 11 points.", "Between 0.5 and 5 eV, a small sphere of it in water absorbs with its most prominent peak at 3.02 eV, where its cross-section for each volume is 17 μm² per μm³ and ε is 4.0 + 9.7i for the polarisation that absorbs most. By 5 eV that cross-section has risen further, to 37. The sphere's plasmon needs ε₁ near −3.5 and a small ε₂.", "From 4.91 eV to 5.58 eV, ε₁ is negative for one polarisation and positive for another, and that is the widest of several such stretches. But to count as hyperbolic it has to be larger in size than ε₂ in both, and no such range is 0.05 eV wide. Within that stretch it comes nearest at 5.37 eV, where ε is −1.9 + 9.7i across c and 3.2 + 16i along c.", "The remaining notes are on the crystal's structure and ground state.", "The magnetic order is undecided, since the lowest states are too close to rank with confidence."]}, "run_times": {"this_property": ["r²SCAN+rVV10 single point with independent-particle optics (12 atoms, 392 k-points, 96 empty bands, spin-polarised): 2.4 h on 16 vCPUs (AMD EPYC)."]}}